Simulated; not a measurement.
{"material": "Mg2Tl", "space_group": "P-62m (189)", "method": "Plane-wave PAW DFT in our DFT code, on a perfect, fully ordered crystal, which may really be disordered, or stable only at another pressure or temperature. The main method, r²SCAN, relaxed it at 0 K within its space group, and searched its primitive cell for a lower electronic or magnetic state. Its Fermi surface is in r²SCAN, PBEsol, LAK (the meta-GGA of Lebeda, Aschebrock and Kümmel), HSE06 and r²SCAN with spin–orbit coupling, all from that structure and any moments, with no further search. Spin–orbit coupling is left out unless it's named. The interpolated bands were cut into sheets at a row of energies, for a thermal mean at 295 K, and Chambers's formula was summed over the electrons' semiclassical orbits on them, without magnetic breakdown. Except in any section on phonons, the scattering isn't calculated. Every state is assumed to have either the same mean free path λ or the same relaxation time, whose size then cancels from the weak-field Hall coefficient. In r²SCAN, PBEsol, LAK, HSE06 and r²SCAN with spin–orbit coupling the sheets are the program's coarser ones, since the run with the usual ones failed. The Hall tensors for assumed scattering in r²SCAN, PBEsol, LAK, HSE06 and r²SCAN with spin–orbit coupling, at 295 K, and any bands' parts of them, come instead from further runs, in which our own code summed the weak-field limit of Chambers's formula over the sheets' triangles, with no orbits. Those sheets were cut at the usual accuracy, though in r²SCAN, PBEsol and LAK without the program's optional refinement.", "definitions": "The Hall tensor R is that of E = (R B) × J, and is negative for electrons. Its mean is a third of its trace. The Hall density is 1/|eR|, from that mean, and counts the carriers only for a single round pocket. ρλ is the resistivity times an equal path, and its mean is that of the mean conductivity. The Hall mobility is the size of the mean R over the mean resistivity, so in an anisotropic metal it mixes directions. It's left out where the anisotropy is extreme, or puts it above the mobility for every choice of axes. The ballistic conductance is per area of the named plane. x lies along a, y in the plane of a and b, and z at right angles to both.", "tests": "Our tests, as shares of a Hall tensor's largest component (or of 0.5e-10 m³/C, if that is more), for assumed scattering: in the main method, finer meshes and sheets moved about 4,000 metals' tensors at 0 K by a median 0.3%, about one in 100 by over 10%, and the worst by 56%. Our own sum over the triangles stands in for the orbits where the usual sheets failed, where ρλ differs over tenfold between directions, or where the tensors at 0 and 295 K lie very far apart. In PBEsol, VASP with BoltzTraP2 repeated 131 cells of up to 8 atoms within a median 2.5% for equal paths and 5% for equal times, though a tenth were over about 20% off, and the worst 73%. The finer settings moved the mean transverse magnetoresistance at 100 T nm by a median 0.3% of itself and up to 20%, where it's over 0.001%. HSE06's k-mesh is twice as coarse as the others', and neither it nor the phonons' meshes were tested.", "lab_check": "Our Hall coefficients missed their lab check, which was fixed beforehand for equal paths. In 15 nonmagnetic compounds at room temperature, two of them silicides and none an aluminide, the main method's differed from the measured ones by a median 59%, with one sign wrong, and 5 of 14 elements' signs were wrong too. For equal times the compounds' differed by 57%, with no sign wrong. With the phonons' own scattering they differed by 39%, with no sign wrong, in the 14 that gave a value. Most of the measurements are of films or were read off figures, and three doubtful ones were left out. Other studies of three of our worst misses, which we looked for only afterwards, differ from those used by up to tenfold and lie nearer to ours, so these figures may overstate our errors up to twofold.", "series": ["The Mg–Tl system: Hall coefficients"], "doubts": ["Some of these results are doubtful; see the notes after them."], "with_the_phonons'_scattering": "Its phonons weren't calculated, so its stability is unchecked too.", "Hall_coefficient_at_295_K_for_assumed_scattering_1e-10_m3_C": {"r²SCAN": {"equal_mean_free_paths": {"field along a": 2.04, "field along c": -0.433, "mean": 1.22}, "equal_relaxation_times": {"field along a": 1.3, "field along c": 1.39, "mean": 1.33}}, "PBEsol": {"equal_mean_free_paths": {"field along a": 1.62, "field along c": -0.84, "mean": 0.798}, "equal_relaxation_times": {"field along a": 0.866, "field along c": 0.032, "mean": 0.588}}, "LAK": {"equal_mean_free_paths": {"field along a": 1.82, "field along c": -0.234, "mean": 1.14}, "equal_relaxation_times": {"field along a": 1.23, "field along c": 0.795, "mean": 1.09}}, "HSE06": {"equal_mean_free_paths": {"field along a": 1.96, "field along c": -0.905, "mean": 1.0}, "equal_relaxation_times": {"field along a": 1.03, "field along c": 1.28, "mean": 1.11}}, "r²SCAN with spin–orbit coupling": {"equal_mean_free_paths": {"field along a": 1.25, "field along c": -2.58, "mean": -0.025}, "equal_relaxation_times": {"field along a": 0.541, "field along c": -1.7, "mean": -0.206}}}, "its_mean_for_equal_paths": {"sign": "It's within 0.05e-10 m³/C of zero in at least one method, so its sign is unsure.", "range_across_methods_1e-10_m3_C": 1.25, "as_percent_of_their_mean_size": 150.0}, "from_that_mean": {"r²SCAN": {"sign": "as of holes", "Hall_density_1e22_per_cm3": 5.12, "Hall_density_per_atom": 1.18, "Hall_mobility_for_each_nm_of_path_cm2_V_s": 0.767}, "PBEsol": {"sign": "as of holes", "Hall_density_1e22_per_cm3": 7.82, "Hall_density_per_atom": 1.8, "Hall_mobility_for_each_nm_of_path_cm2_V_s": 0.555}, "LAK": {"sign": "as of holes", "Hall_density_1e22_per_cm3": 5.49, "Hall_density_per_atom": 1.26, "Hall_mobility_for_each_nm_of_path_cm2_V_s": 0.763}, "HSE06": {"sign": "as of holes", "Hall_density_1e22_per_cm3": 6.22, "Hall_density_per_atom": 1.43, "Hall_mobility_for_each_nm_of_path_cm2_V_s": 0.623}}, "by_band_in_r²SCAN_for_equal_paths": {"about": "The bands near the Fermi level, upwards in energy, but for those with next to no part. Two that a screw axis sticks together on a face of the zone count as one.", "bands": [{"percent_of_the_conductivity": 0.7, "part_of_the_mean_Hall_coefficient_1e-10_m3_C": 0.52}, {"percent_of_the_conductivity": 4.3, "part_of_the_mean_Hall_coefficient_1e-10_m3_C": 1.1}, {"percent_of_the_conductivity": 37.0, "part_of_the_mean_Hall_coefficient_1e-10_m3_C": 1.06}, {"percent_of_the_conductivity": 18.7, "part_of_the_mean_Hall_coefficient_1e-10_m3_C": -0.704}, {"percent_of_the_conductivity": 35.4, "part_of_the_mean_Hall_coefficient_1e-10_m3_C": 0.052}, {"percent_of_the_conductivity": 2.5, "part_of_the_mean_Hall_coefficient_1e-10_m3_C": -0.451}, {"percent_of_the_conductivity": 1.4, "part_of_the_mean_Hall_coefficient_1e-10_m3_C": -0.359}]}, "magnetoresistance": {"about": "The rise of the resistivity in a field, in % and to no finer than 0.001, for equal paths. It depends only on the field times the path. A mean is over fields and currents along x, y and z. These values have no lab check.", "transverse_mean": {"r²SCAN": {"100 T nm": 2.7, "1000 T nm": 54.0}, "PBEsol": {"100 T nm": 3.0, "1000 T nm": 55.0}, "LAK": {"100 T nm": 2.8, "1000 T nm": 53.0}, "HSE06": {"100 T nm": 2.7, "1000 T nm": 56.0}, "r²SCAN with spin–orbit coupling": {"100 T nm": 2.1, "1000 T nm": 50.0}}, "longitudinal_mean": {"r²SCAN": {"100 T nm": 0.86, "1000 T nm": 14.0}, "PBEsol": {"100 T nm": 0.97, "1000 T nm": 17.0}, "LAK": {"100 T nm": 0.93, "1000 T nm": 16.0}, "HSE06": {"100 T nm": 0.82, "1000 T nm": 13.0}, "r²SCAN with spin–orbit coupling": {"100 T nm": 0.64, "1000 T nm": 14.0}}, "in_r²SCAN_at_100_T_nm": {"field along x": {"current along x": 1.1, "current along y": 2.7, "current along z": 1.7}, "field along y": {"current along x": 2.7, "current along y": 1.1, "current along z": 1.7}, "field along z": {"current along x": 3.6, "current along y": 3.6, "current along z": 0.29}}}, "Fermi_surface": {"r²SCAN": {"rho_lambda_1e-16_ohm_m2": {"along a": 19.9, "along c": 11.3, "mean": 15.9}, "mean_speed_1e5_m_s": 9.42, "ballistic_conductance_1e15_S_m2": {"(0001)": 0.548, "(10-10)": 0.392, "(11-20)": 0.386, "(10-11)": 0.547}}, "PBEsol": {"rho_lambda_1e-16_ohm_m2": {"along a": 16.7, "along c": 11.3, "mean": 14.4}, "mean_speed_1e5_m_s": 9.22, "ballistic_conductance_1e15_S_m2": {"(0001)": 0.563, "(10-10)": 0.457, "(11-20)": 0.449, "(10-11)": 0.576}}, "LAK": {"rho_lambda_1e-16_ohm_m2": {"along a": 17.5, "along c": 11.5, "mean": 14.9}, "mean_speed_1e5_m_s": 9.56, "ballistic_conductance_1e15_S_m2": {"(0001)": 0.551, "(10-10)": 0.44, "(11-20)": 0.432, "(10-11)": 0.561}}, "HSE06": {"rho_lambda_1e-16_ohm_m2": {"along a": 20.6, "along c": 11.2, "mean": 16.1}, "mean_speed_1e5_m_s": 10.3, "ballistic_conductance_1e15_S_m2": {"(0001)": 0.55, "(10-10)": 0.38, "(11-20)": 0.374, "(10-11)": 0.545}}, "r²SCAN with spin–orbit coupling": {"rho_lambda_1e-16_ohm_m2": {"along a": 21.0, "along c": 11.8, "mean": 16.6}, "mean_speed_1e5_m_s": 8.98, "ballistic_conductance_1e15_S_m2": {"(0001)": 0.522, "(10-10)": 0.373, "(11-20)": 0.364, "(10-11)": 0.525}}}, "at_0_K": {"Hall_coefficient_1e-10_m3_C": {"r²SCAN": {"equal_mean_free_paths": {"field along a": 2.22, "field along c": -0.516, "mean": 1.31}, "equal_relaxation_times": {"field along a": 1.34, "field along c": 1.32, "mean": 1.33}}}, "largest_change_of_a_component_with_finer_meshes_and_sheets_in_r²SCAN": {"equal_mean_free_paths": {"1e-10_m3_C": 0.018, "percent_of_the_largest_component": 0.8}, "equal_relaxation_times": {"1e-10_m3_C": 0.004, "percent_of_the_largest_component": 0.3}}}, "copper_calculated_likewise": {"Hall_coefficient_at_295_K_1e-10_m3_C": {"with_the_phonons'_scattering": {"r²SCAN": -0.399, "PBEsol": -0.389, "RPBE": -0.477}, "equal_mean_free_paths": {"r²SCAN": -0.357, "PBEsol": -0.358, "LAK": -0.35, "HSE06": -0.375}, "equal_relaxation_times": {"r²SCAN": -0.452, "PBEsol": -0.453, "LAK": -0.444, "HSE06": -0.472}}, "transverse_magnetoresistance_at_100_T_nm_percent": {"r²SCAN": 0.027, "PBEsol": 0.027, "LAK": 0.027, "HSE06": 0.028}}, "structure_in_r²SCAN": {"conventional_cell": {"lengths_A": [8.1674, 8.1674, 3.5847], "angles_deg": [90.0, 90.0, 120.0]}, "primitive_vectors_A": [[8.1674, 0.0, 0.0], [-4.0837, 7.0731, 0.0], [0.0, 0.0, 3.5847]], "fractional_sites": [["Mg", 0.3746, 0.0, 0.0], ["Mg", 0.0, 0.3746, 0.0], ["Mg", 0.6254, 0.6254, 0.0], ["Mg", 0.7147, 0.0, 0.5], ["Mg", 0.0, 0.7147, 0.5], ["Mg", 0.2853, 0.2853, 0.5], ["Tl", 0.0, 0.0, 0.0], ["Tl", 0.3333, 0.6667, 0.5], ["Tl", 0.6667, 0.3333, 0.5]]}, "notes_on_the_results": {"doubts": ["In HSE06 the program warned of a possible lower state, with a gap or unpaired spins, though true metals can get that warning too. None was searched for.", "For a field along at least one axis, the Hall coefficient's sign depends on the scattering."]}, "run_times": ["r²SCAN relaxation of the crystal, with a search for lower electronic states, in our DFT code (9 atoms): 126 s on 32 vCPUs (Intel Xeon).", "r²SCAN Fermi sheets at 295 K, with their orbits in a magnetic field, in our DFT code, in which at least one calculation stopped for want of memory: 69 s on 16 vCPUs (Intel Xeon).", "r²SCAN Fermi sheets at 295 K, with their orbits in a magnetic field, in our DFT code (9 atoms): 61 s on 16 vCPUs (Intel Xeon).", "r²SCAN Fermi sheets at 0 K, with their orbits in a magnetic field, in our DFT code, 2 runs (9 atoms): 73 to 111 s each on 16 vCPUs (Intel Xeon).", "PBEsol Fermi sheets at 295 K, with their orbits in a magnetic field, in our DFT code, in which at least one calculation stopped for want of memory: 61 s on 16 vCPUs (AMD EPYC).", "PBEsol Fermi sheets at 295 K, with their orbits in a magnetic field, in our DFT code (9 atoms): 27 s on 16 vCPUs (AMD EPYC).", "LAK Fermi sheets at 295 K, with their orbits in a magnetic field, in our DFT code, in which at least one calculation stopped for want of memory: 135 s on 16 vCPUs (Intel Xeon).", "LAK Fermi sheets at 295 K, with their orbits in a magnetic field, in our DFT code (9 atoms): 43 s on 16 vCPUs (Intel Xeon).", "HSE06 Fermi sheets at 295 K, with their orbits in a magnetic field, in our DFT code, in which at least one calculation stopped for want of memory: 94 s on 16 vCPUs (Intel Xeon).", "HSE06 Fermi sheets at 295 K, with their orbits in a magnetic field, in our DFT code (9 atoms): 61 s on 16 vCPUs (Intel Xeon).", "r²SCAN with spin–orbit coupling Fermi sheets at 295 K, with their orbits in a magnetic field, in our DFT code, in which at least one calculation stopped for want of memory: 121 s on 16 vCPUs (AMD EPYC).", "r²SCAN with spin–orbit coupling Fermi sheets at 295 K, with their orbits in a magnetic field, in our DFT code (9 atoms): 61 s on 16 vCPUs (Intel Xeon).", "r²SCAN Fermi sheets at 295 K, for the sum over their triangles, in our DFT code (9 atoms): 41 s on 16 vCPUs (AMD EPYC).", "PBEsol Fermi sheets at 295 K, for the sum over their triangles, in our DFT code (9 atoms): 36 s on 16 vCPUs (Intel Xeon).", "LAK Fermi sheets at 295 K, for the sum over their triangles, in our DFT code (9 atoms): 85 s on 16 vCPUs (Intel Xeon).", "HSE06 Fermi sheets at 295 K, for the sum over their triangles, in our DFT code, 2 runs (9 atoms): 83 to 286 s each on 16 vCPUs (AMD EPYC, Intel Xeon).", "r²SCAN with spin–orbit coupling Fermi sheets at 295 K, for the sum over their triangles, in our DFT code, 2 runs (9 atoms): 65 to 618 s each on 16 vCPUs (AMD EPYC)."]}